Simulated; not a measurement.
{"material": "amorphous SiO₂/largely crystalline HfO₂ with an oxide layer of 50% Tb and 50% Tm", "family": "dipole layers between amorphous silica and largely crystalline hafnia", "design": {"dopant": "Tb", "codopant": "Tm", "share": 50}, "added_cations_1e14_per_cm2": {"Tb": 3.63, "Tm": 3.63}, "method": "Learned potentials made this structure. NEP89 quenched the two films, and PET-MAD relaxed them, and then, with every mass set to 25 u, melted the middle of the stack at 5000 K, held it at 3200 K for 4.5 ps, cooled it to 1400 K in 9 ps and then to 100 K, and relaxed it. r²SCAN in our DFT code at 500 eV (PAW, Γ point, dipole correction) then relaxed it for up to 12 steps, towards 0.12 eV/Å. Atoms tagged 0 stayed where the potentials put them, and those tagged 2 moved as one body. The undoped stacks' and crystalline oxides' values were calculated beforehand in our DFT code, with the same PAW files. A threshold shift is the vacuum step of a blank, which is the same stack with a layer of HfO₂, less this stack's. The learned potential is poor for open 4f shells, so it melted Y in place of Tb, and only the DFT relaxation tells the two apart. There Tb is trivalent, with its 4f electrons held in the core, so their levels are left out of the gap. The learned potential is poor for open 4f shells, so it melted Lu in place of Tm, and only the DFT relaxation tells the two apart. There Tm is trivalent, with its 4f electrons held in the core, so their levels are left out of the gap.", "check_against_measurements": "This method missed its check: for six elements, differences between mean shifts were 0.32 V off, where 0.25 was allowed and predicting no change gives 0.44. That supports a large change's direction, and not its size. The other quantities are unchecked. No measured shift was compared for Tb. No measured shift was compared for Tm.", "limits": "There is no silicon channel, gate metal or fixed charge, and the layer was put at the interface by hand. The potentials have no explicit long-range electrostatics. PET-MAD's energies favour large dipoles more than r²SCAN's do, so it probably exaggerates differences between layers. The slab's free faces can set its gap. The melt's height is fixed by an assumed volume for each oxide, which the added thickness mostly repeats.", "note": "This is one small glass. Its step scatters from glass to glass by 0.6 to 1.2 V, depending on the layer, so only the mean of many is a prediction. A state's shares are as our DFT code divides it among the atoms, and another division would give other shares.", "caution": "Some of these results are doubtful; see the notes after them.", "zero_of_the_shifts": "The blank only adds HfO₂ to HfO₂, which should shift nothing, yet its vacuum step lies 0.26 ± 0.05 V from that of the stack with no layer, for an unknown cause. So the zero of these shifts is unsure by about that much, and those from the blank were mostly more negative than the measured ones.", "threshold_shift_of_all_cells_V": {"mean": -0.295, "standard_error": 0.077, "cells": 128, "mean_from_the_stack_with_no_layer": -0.03}, "r2SCAN": {"vacuum_step_hafnia_less_silica_eV": 0.287, "slab_gap_eV": 3.643, "highest_filled_state_shares": {"Si": 0.0, "O": 0.95, "Hf": 0.05, "Tb": 0.0, "Tm": 0.0}, "lowest_empty_state_shares": {"Si": 0.22, "O": 0.66, "Hf": 0.01, "Tb": 0.09, "Tm": 0.02}, "threshold_shift_V": -2.071, "largest_force_left_eV_per_angstrom": 0.106, "dopants": {"Tb": {"effective_coordination_number": 5.19, "oxygen_bond_angstrom": 2.283, "share_of_its_oxygens_on_Si": 0.55, "share_of_its_oxygens_on_Hf": 0.55}, "Tm": {"effective_coordination_number": 5.3, "oxygen_bond_angstrom": 2.23, "share_of_its_oxygens_on_Si": 0.57, "share_of_its_oxygens_on_Hf": 0.57}}, "Si_O_Si_bridges": 40, "oxygens_on_one_Si": 16, "O_O_bonds": 0}, "structure_from_the_learned_potentials": {"cell_angstrom": [10.5, 10.5, 29.0], "elements": "Si Si Si O O Si O Si O O O O O Si O Si O Si O O O Si O O Si O O O O O Si Si Si O Si Si O Si O O O O Si O Si O O O O O Si Si O O O Si Si O O O Si O O Si O O O O O O O O O O Hf O Hf Hf Hf O O Hf O O O O O O Hf Hf O Hf Hf O O Hf Hf O O Hf Hf Hf O O O Hf O Hf O Hf Hf O O O O O Hf O O Hf O O O O O O O O O O Hf O O O O O Hf O O Hf O O O Hf O Tb O Tb O O O Tm Tb O Tm O O Tm O Tm O Tb O O", "tags": "01111111100001010101110111110010001100111110011111000000000100001001011121112222112112211221212212122121211122121112112211112121121122212122222111111111111111111111", "positions_angstrom": [[6.223, 4.49, 6.423], [6.193, 4.49, 9.514], [8.301, 2.474, 10.564], [4.6, 4.04, 12.581], [2.631, 5.069, 14.477], [1.335, 4.72, 11.002], [9.548, 3.092, 9.746], [2.03, 4.282, 15.824], [2.776, 1.051, 18.113], [4.187, 0.811, 5.772], [7.568, 8.087, 5.874], [6.368, 3.982, 7.951], [7.666, 4.291, 5.675], [3.638, 7.938, 11.496], [9.73, 7.758, 7.355], [8.146, 1.192, 13.21], [4.166, 2.169, 7.967], [10.216, 10.181, 16.568], [9.373, 4.705, 7.609], [10.403, 0.781, 15.419], [8.662, 2.334, 12.127], [3.575, 0.441, 11.532], [4.89, 8.663, 6.227], [0.909, 3.14, 15.544], [9.567, 9.086, 12.44], [6.712, 6.024, 9.969], [8.155, 8.291, 12.302], [6.582, 9.06, 10.368], [3.679, 10.112, 8.066], [10.27, 10.38, 7.083], [7.242, 10.23, 9.326], [9.988, 9.17, 8.097], [6.169, 7.696, 6.683], [6.127, 0.39, 8.248], [6.112, 7.553, 9.814], [3.701, 4.218, 11.27], [9.416, 6.224, 5.326], [9.2, 7.764, 5.82], [7.081, 3.528, 10.447], [2.285, 3.344, 11.092], [2.721, 5.608, 11.322], [10.308, 9.423, 11.019], [1.266, 9.335, 10.332], [8.571, 9.499, 8.774], [10.389, 3.931, 8.622], [3.755, 7.223, 12.935], [7.815, 1.008, 10.113], [4.635, 4.327, 9.947], [2.079, 8.086, 11.038], [9.238, 10.483, 13.167], [9.216, 4.729, 5.979], [3.746, 9.859, 6.446], [6.428, 7.874, 8.307], [5.076, 3.48, 5.817], [2.205, 9.547, 5.905], [0.645, 10.102, 5.75], [0.906, 2.618, 6.08], [0.977, 9.071, 8.717], [0.717, 1.18, 5.278], [4.587, 7.396, 10.315], [3.995, 2.358, 6.346], [5.842, 6.102, 6.385], [2.51, 2.918, 5.954], [4.596, 0.791, 8.729], [4.521, 1.002, 10.315], [0.59, 2.769, 7.7], [10.373, 3.712, 5.403], [6.616, 0.494, 18.035], [10.183, 8.895, 5.054], [9.358, 8.787, 16.52], [2.151, 0.124, 10.765], [0.841, 4.916, 9.464], [9.832, 4.6, 22.123], [8.035, 8.206, 20.096], [10.338, 6.884, 16.316], [3.874, 5.604, 17.775], [1.083, 0.465, 22.416], [6.332, 8.373, 23.513], [2.828, 3.126, 23.516], [6.332, 9.847, 22.124], [4.975, 2.91, 18.818], [6.342, 1.683, 19.689], [6.331, 1.874, 21.931], [1.238, 0.842, 20.221], [0.91, 5.933, 20.35], [4.58, 1.83, 23.888], [1.081, 1.835, 23.889], [4.607, 0.74, 20.316], [8.149, 9.57, 18.66], [9.831, 3.128, 23.516], [2.833, 9.85, 22.13], [9.841, 7.13, 19.852], [6.328, 3.125, 23.515], [9.876, 3.303, 18.114], [1.081, 7.083, 23.889], [9.834, 8.377, 23.517], [5.438, 9.872, 16.739], [2.832, 1.877, 21.93], [4.638, 6.836, 15.541], [4.581, 0.463, 22.415], [4.579, 5.711, 22.409], [4.895, 5.63, 14.047], [6.334, 7.123, 21.926], [4.632, 6.084, 20.306], [8.077, 1.83, 23.887], [5.267, 4.161, 17.216], [6.308, 9.255, 15.14], [3.037, 2.051, 19.758], [8.082, 7.08, 23.882], [1.08, 5.716, 22.413], [6.423, 6.958, 19.659], [1.077, 4.277, 23.942], [1.545, 7.573, 15.341], [6.473, 5.544, 18.228], [9.411, 0.598, 17.729], [4.58, 4.271, 23.937], [2.79, 5.725, 19.532], [2.33, 3.811, 19.451], [9.837, 1.879, 21.932], [2.832, 8.375, 23.515], [3.275, 3.399, 16.427], [9.44, 6.245, 18.025], [5.521, 4.089, 15.148], [1.399, 5.488, 16.736], [8.079, 4.272, 23.938], [8.117, 5.771, 20.25], [9.834, 9.85, 22.129], [2.108, 7.389, 18.549], [4.538, 0.909, 15.687], [6.33, 4.597, 22.124], [3.062, 7.166, 16.685], [8.093, 0.448, 20.191], [4.583, 7.078, 23.882], [2.83, 7.126, 21.929], [9.842, 7.129, 21.93], [7.87, 3.017, 19.856], [8.08, 5.712, 22.411], [3.756, 8.969, 17.264], [2.828, 4.599, 22.127], [8.081, 0.461, 22.416], [4.583, 9.52, 23.94], [8.08, 9.522, 23.941], [1.084, 9.525, 23.946], [8.276, 4.464, 18.527], [1.252, 9.866, 16.909], [2.325, 1.294, 16.057], [0.265, 5.242, 12.089], [5.368, 2.1, 14.05], [7.867, 2.023, 14.561], [6.666, 0.576, 12.85], [9.478, 5.897, 14.921], [1.636, 6.637, 13.382], [8.705, 6.225, 12.985], [10.412, 7.916, 13.16], [6.248, 8.889, 13.155], [7.338, 3.47, 17.062], [3.647, 1.289, 12.856], [9.316, 2.52, 16.151], [6.52, 6.512, 13.286], [9.799, 1.834, 19.674], [10.263, 8.929, 19.142], [1.974, 9.568, 18.883], [6.426, 8.452, 18.208], [4.224, 9.432, 11.894]]}, "structure_after_r2SCAN": {"cell_angstrom": [10.5, 10.5, 29.0], "elements": "Si Si Si O O Si O Si O O O O O Si O Si O Si O O O Si O O Si O O O O O Si Si Si O Si Si O Si O O O O Si O Si O O O O O Si Si O O O Si Si O O O Si O O Si O O O O O O O O O O Hf O Hf Hf Hf O O Hf O O O O O O Hf Hf O Hf Hf O O Hf Hf O O Hf Hf Hf O O O Hf O Hf O Hf Hf O O O O O Hf O O Hf O O O O O O O O O O Hf O O O O O Hf O O Hf O O O Hf O Tb O Tb O O O Tm Tb O Tm O O Tm O Tm O Tb O O", "tags": "01111111100001010101110111110010001100111110011111000000000100001001011121112222112112211221212212122121211122121112112211112121121122212122222111111111111111111111", "positions_angstrom": [[6.223, 4.49, 6.423], [6.196, 4.489, 9.514], [8.304, 2.475, 10.564], [4.648, 4.031, 12.531], [2.764, 5.056, 14.416], [1.361, 4.72, 10.983], [9.549, 3.1, 9.744], [2.198, 4.265, 15.775], [2.976, 1.06, 18.075], [4.187, 0.811, 5.772], [7.568, 8.087, 5.874], [6.368, 3.982, 7.951], [7.666, 4.291, 5.675], [3.664, 7.954, 11.479], [9.73, 7.758, 7.355], [8.21, 1.174, 13.211], [4.166, 2.169, 7.967], [10.411, 10.169, 16.543], [9.373, 4.705, 7.609], [10.568, 0.75, 15.373], [8.671, 2.336, 12.121], [3.59, 0.45, 11.54], [4.89, 8.663, 6.227], [1.07, 3.136, 15.502], [9.624, 9.104, 12.434], [6.721, 6.017, 9.947], [8.209, 8.322, 12.317], [6.605, 9.056, 10.368], [3.679, 10.112, 8.066], [10.27, 10.38, 7.083], [7.245, 10.232, 9.332], [9.988, 9.17, 8.097], [6.169, 7.696, 6.683], [6.127, 0.39, 8.248], [6.133, 7.552, 9.818], [3.718, 4.208, 11.249], [9.416, 6.224, 5.326], [9.2, 7.764, 5.82], [7.08, 3.521, 10.438], [2.299, 3.34, 11.068], [2.748, 5.602, 11.299], [10.325, 9.421, 10.991], [1.288, 9.342, 10.326], [8.571, 9.499, 8.774], [10.389, 3.931, 8.622], [3.807, 7.221, 12.901], [7.828, 1.014, 10.099], [4.633, 4.33, 9.911], [2.112, 8.088, 11.006], [9.343, 10.513, 13.149], [9.216, 4.729, 5.979], [3.746, 9.859, 6.446], [6.428, 7.874, 8.307], [5.076, 3.48, 5.817], [2.205, 9.547, 5.905], [0.645, 10.102, 5.75], [0.906, 2.618, 6.08], [0.977, 9.071, 8.717], [0.717, 1.18, 5.278], [4.603, 7.408, 10.293], [3.995, 2.358, 6.346], [5.842, 6.102, 6.385], [2.51, 2.918, 5.954], [4.596, 0.791, 8.729], [4.524, 1.007, 10.31], [0.59, 2.769, 7.7], [10.373, 3.712, 5.403], [6.832, 0.505, 18.009], [10.183, 8.895, 5.054], [9.547, 8.782, 16.501], [2.165, 0.131, 10.768], [0.859, 4.913, 9.442], [10.058, 4.632, 22.096], [8.256, 8.223, 20.071], [10.527, 6.892, 16.312], [4.073, 5.612, 17.727], [1.309, 0.497, 22.388], [6.558, 8.405, 23.485], [3.054, 3.159, 23.488], [6.558, 9.879, 22.096], [5.196, 2.923, 18.77], [6.564, 1.704, 19.665], [6.557, 1.907, 21.903], [1.459, 0.868, 20.193], [1.13, 5.942, 20.316], [4.806, 1.862, 23.861], [1.308, 1.867, 23.861], [4.832, 0.759, 20.281], [8.362, 9.582, 18.652], [10.057, 3.161, 23.488], [3.059, 9.882, 22.102], [10.052, 7.128, 19.831], [6.554, 3.158, 23.487], [10.064, 3.319, 18.065], [1.308, 7.115, 23.861], [10.061, 8.41, 23.49], [5.658, 9.853, 16.742], [3.058, 1.909, 21.902], [4.79, 6.86, 15.454], [4.807, 0.495, 22.387], [4.805, 5.744, 22.381], [4.989, 5.613, 14.0], [6.561, 7.156, 21.899], [4.852, 6.099, 20.269], [8.303, 1.862, 23.859], [5.474, 4.183, 17.188], [6.538, 9.207, 15.158], [3.258, 2.051, 19.725], [8.308, 7.112, 23.854], [1.307, 5.749, 22.385], [6.636, 6.971, 19.646], [1.304, 4.309, 23.914], [1.712, 7.581, 15.313], [6.667, 5.557, 18.202], [9.634, 0.605, 17.705], [4.806, 4.304, 23.909], [3.006, 5.726, 19.505], [2.566, 3.813, 19.411], [10.064, 1.912, 21.904], [3.058, 8.408, 23.488], [3.462, 3.386, 16.34], [9.651, 6.238, 18.003], [5.69, 4.12, 15.093], [1.598, 5.482, 16.694], [8.306, 4.305, 23.91], [8.334, 5.793, 20.214], [10.06, 9.882, 22.101], [2.313, 7.379, 18.504], [4.719, 0.86, 15.66], [6.557, 4.629, 22.096], [3.246, 7.178, 16.654], [8.316, 0.479, 20.16], [4.809, 7.11, 23.854], [3.056, 7.159, 21.901], [10.068, 7.161, 21.902], [8.08, 3.046, 19.813], [8.306, 5.744, 22.383], [3.961, 8.974, 17.239], [3.054, 4.632, 22.099], [8.307, 0.494, 22.388], [4.81, 9.552, 23.912], [8.306, 9.554, 23.913], [1.31, 9.558, 23.918], [8.469, 4.484, 18.487], [1.449, 9.852, 16.876], [2.499, 1.27, 16.004], [0.296, 5.25, 12.064], [5.466, 2.098, 14.056], [7.962, 1.988, 14.573], [6.74, 0.54, 12.859], [9.699, 5.914, 14.891], [1.701, 6.627, 13.378], [8.798, 6.251, 12.997], [10.491, 7.946, 13.139], [6.284, 8.846, 13.189], [7.532, 3.494, 17.01], [3.69, 1.295, 12.863], [9.489, 2.493, 16.129], [6.59, 6.511, 13.197], [10.019, 1.865, 19.648], [10.479, 8.922, 19.106], [2.184, 9.576, 18.872], [6.63, 8.461, 18.198], [4.237, 9.445, 11.884]]}, "notes_on_the_results": {"known_limit": "Where our DFT code holds a lanthanide's 4f shell in the core, it uses pslibrary's PAW files with an added f projector. That projector was set by agreement with VASP, so a repeat in VASP isn't wholly independent. "}, "run_times": ["melt and quench of 2 cells with the learned potential PET-MAD, 64 runs (164 atoms): 1,967 to 5,433 s each on 4 vCPUs (AMD EPYC, Intel Xeon).", "r²SCAN relaxation in our DFT code, 128 runs (164 atoms): 155 to 978 s each on 16 vCPUs (AMD EPYC, Intel Xeon).", "HSE06 single point in our DFT code, 4 runs (164 atoms): 608 to 1,750 s each on 16 vCPUs (AMD EPYC, Intel Xeon)."]}